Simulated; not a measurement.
{"title": "SiHCl* → SiCl* + H*, bridging neighbouring atoms of two dimers in one row (Si and Si) on Si(001)-2×1", "sort": "decomposition of an adsorbed fragment", "process": "epitaxy on Si from the vapour, or its doping, pretreatment or contamination", "equation": "SiHCl* → SiCl* + H*", "surface": "Si(001)-2×1: rows of dimers, eight to a cell. It is clean but for the reacting site. The site is neighbouring atoms of two dimers in one row (Si and Si), which the group bridges. In the equation, * marks a group on the surface.", "series": [{"series": "decomposition of an adsorbed fragment, as the reaction changes (crystal: Si; face: (001)-2×1; cover of the other sites: none; bridging neighbouring atoms of two dimers in one row (Si and Si))", "what_changes": "the reaction", "here": "SiHCl* → SiCl* + H*"}, {"series": "decomposition of an adsorbed fragment, as the site changes (reaction: SiHCl* → SiCl* + H*; crystal: Si; face: (001)-2×1; cover of the other sites: none)", "what_changes": "the site", "here": "bridging neighbouring atoms of two dimers in one row (Si and Si)"}, {"series": "decomposition of an adsorbed fragment, as the crystal changes (reaction: SiHCl* → SiCl* + H*; face: (001)-2×1; cover of the other sites: none; site: neighbouring atoms of two dimers in one row, bridged)", "what_changes": "the crystal", "here": "Si, bridging neighbouring atoms of two dimers in one row (Si and Si)"}, {"series": "decomposition of an adsorbed fragment, as the crystal changes (reaction: SiHCl* → SiCl* + H*; face: (001)-2×1; cover of the other sites: none; strain: that of growth on Si; bridging neighbouring atoms of two dimers in one row (Si and Si))", "what_changes": "the crystal", "here": "Si"}, {"series": "decomposition of an adsorbed fragment, as the top layers change (reaction: SiHCl* → SiCl* + H*; crystal: Si; face: (001)-2×1; cover of the other sites: none; site: neighbouring atoms of two dimers in one row, bridged)", "what_changes": "the top layers", "here": "the crystal's own, bridging neighbouring atoms of two dimers in one row (Si and Si)"}], "method": {"slab": "The slab has 7 atomic layers, and was built at the bulk's r²SCAN+rVV10 lattice constants. Its lowest two layers are held, as is the underside's ending of H. The top's reconstruction and cover were chosen, and weren't tested against others. For this record DFT relaxed all but the 64 held atoms of the slab's 147 (Si₁₁₃H₃₃Cl), in a periodic cell of 15.37 by 15.37 Å at 90° (2.36 nm²) that is 25 Å high.", "dft": "Plane-wave PAW DFT in our DFT code, with a cutoff of 510 eV (around which the plane waves fade out), the single k-point (0.25, 0.25), Gaussian smearing of 0.02 eV and a dipole correction. Structures were converged on r²SCAN+rVV10's own forces, to 0.03 eV/Å unless a doubt says otherwise, by our optimiser, in which a learned potential only chooses the next point. Each energy is then a single point with a search for lower electronic states, magnetic ones included. The values in HSE06-D3(BJ), rev-vdW-DF2 and RPBE are such single points on r²SCAN+rVV10's structures, and not those methods' own minima or saddles. RPBE has no dispersion term, so can put a state that dispersion binds, as it does a large adsorbed molecule, far too high.", "search": "Paths were searched with the potential PET-MAD (PET-MAD-S 1.6, learned from r²SCAN without spin), with D3(BJ) added. From 4 choices of reacting atoms it relaxed 99 poses with the bonds half made, tried to climb from 5 of them to saddles, and drove the bonds from 10 other starts, and found 9 paths, repeats included. The choices were of these sorts: the group's H moves to a surface Si atom that is bonded to its site; the group's H moves to a surface Si atom that is three or more bonds from its site. 2 of the lowest paths were then tried in DFT. The record gives one that runs downhill from the gas if there is one, and otherwise the lowest, preferring those without side reactions. Each saddle has a negative curvature in DFT, and was followed down on both sides. A lower path, or another reaction altogether, may exist.", "zero_point_terms": "They are harmonic, from the vibrations of 8 atoms at and around the reacting bonds, with all the others held. Each is for r²SCAN+rVV10's own states, and needn't suit a method whose value is between others.", "warnings": "The optimiser's points go through the program's interface for dynamics, which can warn of a trajectory's energy whenever the search jumps to an unrelated structure. A real change of electronic state at a given structure shows against its single point, and is then listed as a doubt."}, "known_errors": ["This sort of step missed our check against measurements. Against a barrier that we estimated from the measured lifetime of SiH₃ on Si(001) and an assumed prefactor, with zero-point terms added and the lowest of our mechanisms, r²SCAN+rVV10 was 0.34 eV too low (36% of its size). On the same structures the error was 0.34 eV (37%) in HSE06-D3(BJ), 0.53 eV (56%) in rev-vdW-DF2, 0.40 eV (43%) in RPBE.", "In 94 random steps of this kind, a second search with two to four times the tries found a path more than 0.1 eV lower, or one with no barrier, in 6, where barriers averaged 1.0 eV. Six slower ones hadn't ended, and neither search can find a mechanism that wasn't among its routes.", "On our structures, mostly of non-metals, VASP's single points repeated 133 of r²SCAN+rVV10's barriers to 0.008 eV on average (1% of their mean size), and 159 reaction energies to 0.012 eV (1%). A finer k-mesh moved such values by under 0.01 eV on average (under 1%), and by 0.17 eV at most.", "Energies are electronic ones, extrapolated to no smearing, with no zero-point, thermal or entropy terms and no spin–orbit coupling. They hold for this slab and coverage, and the slab's size wasn't varied for this case."], "doubts": ["Some of these results are doubtful; see the notes after them."], "reacting_bonds": {"site_and_mechanism": "the group's H moves to a surface Si atom that is bonded to its site", "bonds_to_form": ["H147–Si12"], "bonds_to_break": ["Si145–H147"]}, "outcome": "One saddle was found on the path.", "values": [{"quantity": "barrier", "definition": "The energy of the saddle less that of the surface before the step. The path itself starts 0.14 eV above the latter, and no barrier between those two was calculated.", "eV": {"r²SCAN+rVV10": 0.88, "HSE06-D3(BJ)": 0.96, "rev-vdW-DF2": 0.6, "RPBE": 0.52}, "agreement": "The slab's 3 methods with dispersion span 0.36 eV, or 41% of r²SCAN+rVV10's value.", "zero_point_term_to_add_eV": {"r²SCAN+rVV10": -0.09}}, {"quantity": "reverse barrier", "definition": "The energy of the saddle less that of the path's end.", "eV": {"r²SCAN+rVV10": 0.95, "HSE06-D3(BJ)": 0.98, "rev-vdW-DF2": 0.66, "RPBE": 0.72}, "agreement": "The slab's 3 methods with dispersion span 0.32 eV, or 34% of r²SCAN+rVV10's value.", "zero_point_term_to_add_eV": {"r²SCAN+rVV10": -0.08}}, {"quantity": "reaction energy", "definition": "The energy of the path's end less that of the surface before the step. It's negative where the step releases energy. The product is the minimum in which this path ends, relaxed again from a start with unpaired spins, and may not be the lowest.", "eV": {"r²SCAN+rVV10": -0.07, "HSE06-D3(BJ)": -0.02, "rev-vdW-DF2": -0.07, "RPBE": -0.2}, "agreement": "The slab's 3 methods with dispersion agree on the sign, and span 0.05 eV. RPBE, without dispersion, has the same sign as r²SCAN+rVV10.", "zero_point_term_to_add_eV": {"r²SCAN+rVV10": -0.01}}, {"quantity": "reaction energy to the lowest product found", "definition": "The same equation's energy, to the lowest product of a separate search over sites and conformers, which a learned potential proposed and DFT relaxed. No path to that product was calculated. This case's series take this value. Its route or site, before it relaxed: the group's H moves to a surface Si atom that is bonded to its site. In it Si16 is bonded to H147, Si28, Si32 and Si15; Si145 is bonded to Cl146, Si11, Si15 and Si27; H147 is bonded to Si16. Its total moment in r²SCAN+rVV10 is 0.0 μB, unlike that of the path's end.", "eV": {"r²SCAN+rVV10": -0.41, "HSE06-D3(BJ)": -0.38, "rev-vdW-DF2": -0.59, "RPBE": -0.49}, "agreement": "The slab's 3 methods with dispersion agree on the sign, and span 0.21 eV, or 51% of r²SCAN+rVV10's value. RPBE, without dispersion, has the same sign as r²SCAN+rVV10."}], "rate_constants": {"about": "log₁₀ of rates in s⁻¹ over one saddle at one site, by harmonic transition-state theory. Each takes its method's energies, and r²SCAN+rVV10's quantum vibrations of the atoms that the zero-point terms cover, with those under 50 cm⁻¹ raised to that. The spread is that of the methods with dispersion. It isn't the whole error, since tunnelling, other paths, anharmonic motion and the other atoms' entropy are left out. None is given where a barrier is too low for the theory, or from a molecule that the method binds by under 3kT. They haven't been checked against measurements, and aren't rates of growth or etching.", "tables": [{"of": "From the surface before the step over the saddle.", "rates": [{"celsius": 400, "log10_per_second": {"r²SCAN+rVV10": 7.1, "HSE06-D3(BJ)": 6.6, "rev-vdW-DF2": 9.3, "RPBE": 9.9}, "spread_in_decades": 2.7}, {"celsius": 600, "log10_per_second": {"r²SCAN+rVV10": 8.6, "HSE06-D3(BJ)": 8.1, "rev-vdW-DF2": 10.2, "RPBE": 10.7}, "spread_in_decades": 2.1}, {"celsius": 800, "log10_per_second": {"r²SCAN+rVV10": 9.5, "HSE06-D3(BJ)": 9.1, "rev-vdW-DF2": 10.8, "RPBE": 11.2}, "spread_in_decades": 1.7}, {"celsius": 1000, "log10_per_second": {"r²SCAN+rVV10": 10.1, "HSE06-D3(BJ)": 9.8, "rev-vdW-DF2": 11.2, "RPBE": 11.5}, "spread_in_decades": 1.4}]}, {"of": "Backwards from the path's end over the saddle.", "rates": [{"celsius": 400, "log10_per_second": {"r²SCAN+rVV10": 6.5, "HSE06-D3(BJ)": 6.3, "rev-vdW-DF2": 8.6, "RPBE": 8.2}, "spread_in_decades": 2.3}, {"celsius": 600, "log10_per_second": {"r²SCAN+rVV10": 8.0, "HSE06-D3(BJ)": 7.9, "rev-vdW-DF2": 9.7, "RPBE": 9.4}, "spread_in_decades": 1.8}, {"celsius": 800, "log10_per_second": {"r²SCAN+rVV10": 9.0, "HSE06-D3(BJ)": 8.9, "rev-vdW-DF2": 10.4, "RPBE": 10.1}, "spread_in_decades": 1.5}, {"celsius": 1000, "log10_per_second": {"r²SCAN+rVV10": 9.7, "HSE06-D3(BJ)": 9.6, "rev-vdW-DF2": 10.8, "RPBE": 10.6}, "spread_in_decades": 1.2}]}]}, "notes": ["HSE06-D3(BJ)'s values are less sure, since the program warned of the surface before the step, the saddle and the path's end (dispersion reference change).", "RPBE's values are less sure, since the program warned of the path's end (changed order)."], "states": {"about": "All of these are r²SCAN+rVV10's, unless a key names another method. An atom's number is its place in the cell, and a bonded neighbour is any atom within about 1.3 times the sum of the covalent radii, which at a saddle can be a mere contact. Energies count from the surface before the step, with any arriving gas far away. An imaginary wavenumber is from DFT's curvature along a direction that the optimiser's model gave, so its size is a lower limit. Stiff vibrations are the harmonic ones above 1300 cm⁻¹, of the atoms around the reacting bonds alone. Bader's charges are left out where their basins were doubtful, and on a slab with covalent bonds between like atoms, where their signs can mislead. Löwdin's are on another scale, and are too positive by the electrons that their orbitals miss, as their mean shows. Atoms' moments are Hirshfeld's. A slab's gap and edges are those of the whole thin slab at its k-points, surface states and underside included, so they aren't the material's own. Those points omit Γ, so they can overstate even the slab's gap, and serve only to compare states. The dipole is the whole cell's, and is positive where its positive end is on top.", "in_order": [{"state": "the surface before the step", "is": "a minimum", "energy_eV": 0.0, "lengths_Å": {"H147–Si12": 4.3, "Si145–H147": 1.49}, "stiff_vibrations_per_cm": [2164], "bonded_neighbours_Å": {"Si12": "Si28 2.32, Si24 2.34, Si11 2.39", "Si145": "H147 1.49, Cl146 2.07, Si11 2.41, Si15 2.42", "H147": "Si145 1.49"}, "loewdin_charges_e": {"Si12": 0.04, "Si145": 0.56, "H147": -0.06, "mean of all atoms": 0.04}, "moments_muB": {"cell": 0.0, "Si12": 0.56, "Si16": -0.55}, "gap_eV": {"r²SCAN+rVV10": 0.56, "HSE06-D3(BJ)": 0.91}, "band_edges_from_the_vacuum_eV": {"r²SCAN+rVV10": {"highest_filled": -5.19, "lowest_empty": -4.63}, "HSE06-D3(BJ)": {"highest_filled": -5.34, "lowest_empty": -4.43}}, "dipole_e_Å": -0.21}, {"state": "the path's start", "is": "a minimum", "energy_eV": 0.14, "lengths_Å": {"H147–Si12": 4.49, "Si145–H147": 1.49}}, {"state": "the saddle", "is": "a saddle", "energy_eV": 0.88, "lengths_Å": {"H147–Si12": 1.74, "Si145–H147": 1.79}, "angles_deg": {"Si145–H147–Si12": 111}, "imaginary_wavenumber_per_cm": 226, "bonded_neighbours_Å": {"Si12": "H147 1.74, Si28 2.34, Si11 2.37, Si24 2.42, Si145 2.91", "Si145": "H147 1.79, Cl146 2.06, Si11 2.36, Si15 2.51, Si12 2.91", "H147": "Si12 1.74, Si145 1.79"}, "loewdin_charges_e": {"Si12": 0.21, "Si145": 0.55, "H147": -0.07, "mean of all atoms": 0.04}, "gap_eV": {"r²SCAN+rVV10": 0.59, "HSE06-D3(BJ)": 0.94}, "dipole_e_Å": -0.27}, {"state": "the path's end", "is": "a minimum", "energy_eV": -0.07, "lengths_Å": {"H147–Si12": 1.49, "Si145–H147": 4.12}, "stiff_vibrations_per_cm": [2166], "bonded_neighbours_Å": {"Si12": "H147 1.49, Si28 2.35, Si24 2.36, Si11 2.41", "Si145": "Cl146 2.07, Si11 2.38, Si15 2.39", "H147": "Si12 1.49"}, "loewdin_charges_e": {"Si12": 0.17, "Si145": 0.37, "H147": -0.04, "mean of all atoms": 0.04}, "moments_muB": {"cell": 2.0, "Si16": 0.62, "Si145": 0.55}, "gap_eV": {"r²SCAN+rVV10": 0.59, "HSE06-D3(BJ)": 0.97}, "dipole_e_Å": -0.37}]}, "structures": {"about": "Positions in Å of the reacting groups and the atoms that hold them, with the vacuum along +z. The slab is periodic in its plane, so two bonded atoms may be printed a cell apart. The minima and saddles are r²SCAN+rVV10's.", "the path's start": "Si11 8.39 7.89 14.97; Si12 10.70 7.73 14.49; Si15 8.50 11.33 14.98; Si24 11.45 5.65 13.82; Si28 11.48 9.75 13.73; Si145 7.86 9.62 16.57; Cl146 5.81 9.48 16.87; H147 8.47 9.56 17.93", "the saddle": "Si11 8.29 7.79 14.81; Si12 10.66 7.86 14.77; Si15 8.69 11.28 14.94; Si24 11.40 5.72 13.91; Si28 11.44 9.75 13.65; Si145 8.85 9.33 16.51; Cl146 8.67 9.17 18.55; H147 10.51 8.69 16.29", "the path's end": "Si11 8.43 7.90 14.97; Si12 10.84 7.71 14.98; Si15 8.37 11.36 14.95; Si24 11.39 5.73 13.83; Si28 11.46 9.59 13.71; Si145 7.65 9.62 16.43; Cl146 8.19 9.62 18.43; H147 11.35 7.78 16.38"}, "notes_on_the_results": {"doubts": ["A further relaxation, which began with an unpaired electron on each lone dangling bond, lowered the surface before the step by 0.28 eV and the path's end by 0.19 eV in r²SCAN+rVV10, and the values use that form. The way to it wasn't calculated, and any other state with two such bonds may be too high by about as much.", "The program warned of the lowest product in HSE06-D3(BJ) (dispersion reference change).", "The total spin changes between the saddle and the path's end. The crossing between the spin states wasn't calculated, and may lie higher or slow the step.", "The program warned of the electronic state or energy of the path's end (changed order)."]}, "run_times": ["relaxations with the learned potential PET-MAD and D3(BJ) (147 atoms): 49 s on 8 vCPUs (AMD EPYC).", "r²SCAN+rVV10 relaxation in our DFT code, with the learned potential PET-MAD choosing the steps, 13 runs (147 to 149 atoms): 59 to 445 s each on 16 vCPUs (AMD EPYC, Intel Xeon).", "r²SCAN+rVV10 single point in our DFT code, with a search for lower electronic states, 13 runs (147 atoms): 136 to 689 s each on 16 vCPUs (AMD EPYC, Intel Xeon).", "search for the step's paths with the learned potential PET-MAD and D3(BJ) (147 atoms): 1,560 s on 16 vCPUs (Intel Xeon).", "r²SCAN+rVV10 search for saddles and their ends in our DFT code, with the learned potential PET-MAD choosing the steps (147 atoms): 2,359 s on 16 vCPUs (Intel Xeon).", "rev-vdW-DF2 single point in our DFT code, with a search for lower electronic states, 2 runs (147 atoms): 110 to 206 s each on 16 vCPUs (Intel Xeon).", "RPBE single point in our DFT code, with a search for lower electronic states, 2 runs (147 atoms): 85 to 153 s each on 16 vCPUs (Intel Xeon).", "HSE06-D3(BJ) single point in our DFT code, with a search for lower electronic states, 2 runs (147 atoms): 749 to 831 s each on 16 vCPUs (AMD EPYC, Intel Xeon).", "rev-vdW-DF2 single points on 2 structures in our DFT code, with a search for lower electronic states (147 atoms): 288 s on 16 vCPUs (AMD EPYC).", "RPBE single points on 2 structures in our DFT code, with a search for lower electronic states (147 atoms): 890 s on 16 vCPUs (Intel Xeon).", "HSE06-D3(BJ) single points on 2 structures in our DFT code, with a search for lower electronic states (147 atoms): 5,439 s on 16 vCPUs (Intel Xeon).", "r²SCAN+rVV10 force constants by finite differences in our DFT code, 3 runs (147 atoms): 853 to 2,912 s each on 16 vCPUs (AMD EPYC, Intel Xeon).", "search for the lowest product with the learned potential PET-MAD and D3(BJ) (147 atoms): 427 s on 16 vCPUs (AMD EPYC)."]}